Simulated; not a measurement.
{"formula": "Hf2V4Zn3C3", "space_group": "C2/c", "property": "relaxed structure and formation energy", "method": {"name": "r²SCAN", "program": "dft", "known_error": "On alloys and other crystals with few anions or none in our tests, it missed measured formation enthalpies by 0.05 eV per atom and volumes by 1.5% on average. Its competing phases and elements may have used any of our builds. Put on one zero, their energies agreed within 0.13 meV per atom in nine of ten, but about one magnetic run in fifty ended in another state."}, "notes": ["A learned potential took the relaxation's first steps, and DFT finished it. No distortion of lower symmetry was looked for, except any that an order of spins or orbitals brings, so the crystal may be unstable against one.", "The values with spin–orbit coupling rest on a further run, with no atom moved and the spins started along c. All the others leave it out.", "The hull is built from a list of measured and predicted phases of these elements, in the same method. Most of those were relaxed by a learned potential and then loosely by DFT, which in a few left the potential's cell as it was.", "In our tests the cohesive energies of 22 transition metals missed by 0.4 eV per atom on average, and a compound carries its elements' errors in proportion.", "The states at the Fermi level are averaged over about 0.1 eV.", "A label such as V1 counts that element's sites, in the structure's order.", "Our list of phases has no other structure of this formula, so none was compared."], "caution": "Some of these results are doubtful; see the notes after them.", "structure": {"cell": {"a": 9.023, "b": 5.202, "c": 13.388, "beta": 103.2}, "sites": [["Hf", "8f", 0.0418, 0.0802, 0.8876], ["V", "8f", 0.1096, 0.4076, 0.0772], ["V", "8f", 0.2282, 0.4211, 0.4228], ["Zn", "4e", 0, 0.4336, 0.25], ["Zn", "8f", 0.2425, 0.1577, 0.2519], ["C", "4c", 0.25, 0.25, 0], ["C", "8f", 0.0851, 0.2553, 0.4999]], "relaxed_in": "r²SCAN", "before_relaxation": {"source": "a calculated one from the Open Quantum Materials Database", "space_group": "C2/c", "cell": {"a": 9.077, "b": 5.228, "c": 13.465, "beta": 103.35}, "sites": [["Hf", "8f", 0.0422, 0.0804, 0.8897], ["V", "8f", 0.1098, 0.408, 0.0768], ["V", "8f", 0.2277, 0.4205, 0.4231], ["Zn", "4e", 0, 0.4321, 0.25], ["Zn", "8f", 0.2422, 0.1561, 0.2517], ["C", "4c", 0.25, 0.25, 0], ["C", "8f", 0.0847, 0.2542, 0.5]]}}, "values": {"formation_energy_eV_per_atom": -0.597, "energy_above_hull_meV_per_atom": 0, "cohesive_energy_eV_per_atom": 5.49, "band_gap_eV": 0.0, "states_at_fermi_level_per_eV_per_atom": 0.43, "unenhanced_sommerfeld_coefficient_mJ_per_K2_per_mol_of_atoms": 1.01, "density_g_per_cm3": 8.61, "volume_Å3_per_atom": 12.75, "magnetic_order": "ferromagnetic", "kind_of_order_is_decided_in_this_method": false, "net_moment_μB_per_formula_unit": 0.86, "formation_energy_with_spin_orbit_eV_per_atom": -0.596, "band_gap_with_spin_orbit_eV": 0.0, "states_at_fermi_level_with_spin_orbit_per_eV_per_atom": 0.44, "dimensions_of_bonding": 3, "is_polar": false, "nearest_neighbours_Å": {"V–C": 1.99, "Hf–C": 2.28, "Zn–Zn": 2.6}, "neighbours": {"Hf": "3 C (2 at 2.28 and 1 at 2.30 Å), 8 V at 2.97 to 3.08 Å, 6 Zn at 3.07 to 3.29 Å and 2 Hf at 3.37 and 3.59 Å", "V1 and V2": "3 C at 1.99 to 2.02 Å, 5 V at 2.69 to 3.05 Å, 3 Zn at 2.70 to 2.72 Å and 4 Hf at 2.97 to 3.08 Å", "Zn1 and Zn2": "4 Zn at 2.60 to 2.61 Å, 4 V at 2.70 to 2.72 Å and 4 Hf at 3.07 to 3.29 Å", "C1 and C2": "4 V at 1.99 to 2.02 Å and 2 Hf at 2.28 to 2.30 Å [CV₄Hf₂ octahedron, angles 83 to 99°]"}, "lowest_mixture_of_other_formulas": [{"formula": "V2C", "space_group": "Pnma", "share_of_atoms": 0.375, "formation_energy_eV_per_atom": -0.572, "structure_is_by_analogy": true}, {"formula": "HfC", "space_group": "Fm-3m", "share_of_atoms": 0.25, "formation_energy_eV_per_atom": -1.086, "structure_is_from": "the Materials Project"}, {"formula": "HfVZn4", "space_group": "F-43m", "share_of_atoms": 0.25, "formation_energy_eV_per_atom": -0.23, "structure_is_from": "Alexandria"}, {"formula": "VZn2", "space_group": "I4/mmm", "share_of_atoms": 0.125, "formation_energy_eV_per_atom": -0.12, "structure_is_from": "Alexandria"}], "energy_above_that_mixture_meV_per_atom": -38}, "notes_on_the_results": {"notes": ["Through its 3 C, Hf shares edges with 1 Hf and 2 V, and corners with 1 Hf (Hf–C–Hf 180°) and 8 V. Through its 3 C, each V shares edges with 1 Hf and 2 V, and corners with 4 Hf and 5 V (V–C–V 95 to 180°). That count leaves out Zn.", "The formation energy is relative to hcp Hf, bcc V, hcp Zn and graphite.", "The V₂C in the mixture lies 9 meV per atom below a measured form, which is in space group Pbcn (COD 1533881).", "The relaxed crystal is itself among the listed phases, one from OQMD.", "The magnetic order is undecided, since the lowest states are too close to rank with confidence. DFT often gives a metal weak moments that the real one lacks, so this one's may not be real."]}, "run_times": {"relaxation_and_ground_state": ["The learned potential PET-OMat, first guess at the structure, which DFT may not use (24 atoms): 7 s on 4 vCPUs (Intel Xeon).", "r²SCAN single point, 13 runs: from 8 s (24 atoms, 120 k-points, light settings) to 94 s (24 atoms, 120 k-points, spin-polarised, light settings) on 16 vCPUs, summing to 9.2 min.", "r²SCAN relaxation, 3 runs (24 atoms, 5 steps): from 13 s (144 k-points) to 85 s (144 k-points, spin-polarised) on 16 vCPUs, summing to 2.8 min.", "r²SCAN single point with band energies (24 atoms, 300 k-points, bands at 234 k-points, spin-polarised): 3.0 min on 16 vCPUs (Intel Xeon).", "r²SCAN single point with density of states (24 atoms, 72 k-points, 576-point k-mesh for the density of states, spin-polarised): 2.2 min on 16 vCPUs (Intel Xeon).", "r²SCAN+SOC single point with density of states (24 atoms, 72 k-points, 576-point k-mesh for the density of states): 6.0 min on 16 vCPUs (Intel Xeon).", "Together these used 6.2 vCPU-hours."]}}